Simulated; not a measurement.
{"film": "amorphous HfSiO₄", "gas": "HCl", "bond": "Hf–O", "reaction": "Hf–O + HCl → Hf–Cl + H–O", "method": "Plane-wave PAW DFT in VASP 6.6.1, at Γ, in fixed periodic cells with one molecule and no spin. The learned potential PET-MAD, with D3(BJ), proposed paths from each bond's roomiest sides, chose the bonds that DFT repeats, and chose the optimiser's steps. r²SCAN+rVV10 converged every minimum and saddle on its own forces at 400 eV, and relaxed down both sides of each saddle. Vibrations, and the energies that an outcome or a doubt quotes, are also at those settings. The other energies are single points at those structures, at 600 eV and with harder PAW datasets for most non-metals, in r²SCAN+rVV10, r²SCAN, rev-vdW-DF2 and PBE0-D3(BJ), of which the last three may prefer other structures. The top and the products were also tried as a triplet and with opposed spins, in r²SCAN+rVV10.", "cells": "The film is modelled by 6 periodic cells, with no surface, which were chosen from 8 for a low energy, a wide gap and few dangling bonds. First the learned potential PET-MAD-S 1.6 quenched them from the melt at a median of about 70 K/ps, with springs to keep hot anions from pairing. r²SCAN, in an earlier build of our DFT code, then aged each by keeping whichever of over 100 local disturbances lowered it, and r²SCAN+rVV10 relaxed it to zero stress. This record uses 3 of them, with their atoms relaxed again in VASP.", "atoms_in_a_cell": {"Hf": 18, "O": 72, "Si": 18}, "check_against_measurements": "These reactions missed our check against the literature, which is thin, and covers only H₂O and H₂ at Si–O, Ge–O, Si–Si and Si–N. With zero-point energies, r²SCAN+rVV10's lowest energies of reaction were 0.5 to 1.6 eV under four measured enthalpies, in silica, a sodium silicate and amorphous silicon, with one sign right. That mean error of 1.1 eV, or 530% of their size, misses both our first mark of 35% and the looser 0.3 eV that replaced it. Looking afterwards, we found each measured value between our lowest and typical ones, so these quickly made cells' most strained bonds are probably weaker than those that such measurements see. Only two of three measured orders were right, as H₂ came out harder to free from silicon than from its nitride. Two barriers met their mark of 25% on average, which says little: H₂'s release from silicon was 36% too high, and SiO₂'s typical barrier for H₂O matched a value that a model only extrapolates from the growth of cracks.", "known_errors": "In 14 such reactions of small molecules, all four functionals put the top too low against CCSD(T), by 0.16 to 0.23 eV on average (12 to 18%). So their agreement doesn't bound the error, and a rate may be 10³ to 10⁴ times too high at 25 °C, though tunnelling would raise the true one. Their energies of reaction were 0.03 to 0.05 eV off (4 to 8%). At 26 bonds in films, none of them a sulphide or selenide, our second DFT code agreed in r²SCAN+rVV10 to about 0.01 eV (1 to 2%). So did a 2×2×2 mesh, but for In₂O₃ and silicon's Si–Si, where it was 0.05 to 0.08 eV higher (3 to 13%). The search can miss the molecule's lowest pose near a bond, which leaves a barrier too low. The rest is by the learned potential. In a cell twice as wide, tops moved by 0.05 eV on average (3%) and products by 0.08 eV (13%), mostly down. The choice of random bonds leaves a typical value unsure by about 0.2 eV (11% of a top, and 27% of an energy of reaction), and a lowest value depends on these cells' few most strained bonds. The search is less sure in a film with a metal. In three of six such cases, twice the effort found a top or products 0.3 to 0.4 eV lower (about half the lowest values' mean size). It moved medians by up to 0.4 eV (45% of their mean size) for H₂O, and by up to 1.9 eV (160%) for HBr in Al₂O₃, so a large molecule's typical values in a dense film mean little.", "definitions": "The molecule H–Y splits across one of the film's bonds M–X, to give M–Y and X–H. Here M is Hf, X is O, and Y is the molecule's Cl. At a metal, Y usually ends among several cations, of which M is only one and needn't be the nearest, so a film's different bonds can give much the same products. Energies over the free gas include the strain of making room in a cell of fixed volume, which a surface would spare, and which can outweigh the bonds' own energies in a dense film or for a large molecule. The molecule reacts alone, inside the film. A second molecule, a surface, a charge or a radical can lower the barrier greatly. Other reactions, as where H goes to an atom that isn't bonded to M, weren't searched, and may be easier or end lower. These products too may lie lower once they have moved further apart. The top is the path's highest saddle, and the barrier counts from the lowest minimum found before it, which is usually the intact molecule near the bond or bound to M. Its way through the film to that minimum isn't included, and may be the slower step. The potential also proposed other forms of the molecule and of the products near the path's two ends, and the ways between those and the path weren't followed. The energy of reaction is that of the products' lowest form found. Where the film relaxed lower once the gas was taken away, energies count from that. Rates are for one bond, by harmonic transition-state theory, with no tunnelling or back reaction. Only the molecule, M, X and X's own H vibrate, none more softly than 60 cm⁻¹. A prefactor goes with the barrier as given, and so holds the zero-point term. The rate at 1 bar is the rate once there times the chance that a molecule is there, in equilibrium with an ideal gas, and free energies have each gas at 1 bar. The film needn't last at these temperatures.", "search": "The cells have 328 such bonds. The potential searched 24 at random, and 24 more whose tops or products were their cell's lowest in a quicker look at the rest. At the random ones it found the molecule splitting at another bond first at 9, products that didn't last at 5, a saddle at 4, other bonds reacting too or instead at 3 and the molecule falling apart once it was put there at 3. Those counts aren't DFT's.", "summary_eV": {"the lowest top over the free gas": {"note": "Of the 6 bonds studied, the molecule splits at another bond first at 2 and falls apart with no barrier once it's put there at 1. The lowest start with no barrier lies about 0.4 eV under the free gas, in r²SCAN+rVV10. By the potential, the molecule splits at another bond first at 9 of 24 random bonds, so it may have easier ways to react."}, "the barrier at the bond with the lowest top": {"note": "Of the 6 bonds studied, the molecule splits at another bond first at 2 and falls apart with no barrier once it's put there at 1. By the potential, the molecule splits at another bond first at 9 of 24 random bonds, so it may have easier ways to react."}, "the lowest energy of reaction": {"r²SCAN+rVV10": -1.46, "r²SCAN": -1.11, "rev-vdW-DF2": -1.14, "PBE0-D3(BJ)": -1.44, "note": "M and X stay bonded."}, "a typical top over the free gas": {"r²SCAN+rVV10": 0.71, "r²SCAN": 1.06, "rev-vdW-DF2": 0.86, "PBE0-D3(BJ)": 0.75, "note": "It's over 2 bonds. The potential found a path of this reaction's own at only 7 of 24 random bonds. Of the 3 typical bonds studied, the molecule splits at another bond first at 1. M and X stay bonded at 2 of them."}, "a typical barrier": {"note": "None is given at a metal, where it would mostly measure dragging a bound molecule from another cation to a crowded bond."}, "a typical energy of reaction": {"r²SCAN+rVV10": 0.51, "r²SCAN": 0.86, "rev-vdW-DF2": 0.67, "PBE0-D3(BJ)": 0.54, "note": "It's over 3 bonds. The potential found a path of this reaction's own at only 7 of 24 random bonds. M and X stay bonded at 3 of them."}}, "methods_agree_on": {"the sign of the lowest energy of reaction": true, "the sign of a typical energy of reaction": true, "the order of the bonds' tops": true, "the order of their energies of reaction": true}, "bonds": [{"cell": 1, "atoms_M_and_X": [3, 88], "chosen_for": "being typical", "outcome": "The path has one saddle. The barrier counts from another minimum of the molecule's, which lies 0.13 eV under the path's start. That minimum was found close by in another search, which may not be among these runs. M and X stay bonded in the products.", "over_the_free_gas_and_the_bare_film_eV": {"before the top": {"r²SCAN+rVV10": 0.82, "r²SCAN": 1.19, "rev-vdW-DF2": 0.96, "PBE0-D3(BJ)": 0.86}, "top": {"r²SCAN+rVV10": 1.01, "r²SCAN": 1.38, "rev-vdW-DF2": 1.14, "PBE0-D3(BJ)": 1.04}, "products": {"r²SCAN+rVV10": 0.75, "r²SCAN": 1.12, "rev-vdW-DF2": 0.86, "PBE0-D3(BJ)": 0.8}}, "barrier_eV": {"r²SCAN+rVV10": 0.18, "r²SCAN": 0.19, "rev-vdW-DF2": 0.18, "PBE0-D3(BJ)": 0.18}, "r²SCAN+rVV10": {"zero-point_energies_to_add_eV": {"before the top": 0.08, "top": 0.06, "products": 0.16}, "top's_imaginary_wavenumber_with_the_rest_of_the_film_held_per_cm": 149, "bare_film": {"M's_neighbours_Å": "O 2.05, O 2.07, O 2.10, O 2.11, O 2.11, O 2.21", "X's_neighbours_Å": "Si 1.63, Hf 2.11, Hf 2.37", "angles_at_X_from_M_degrees": [92, 135], "distances_Å": {"M–X": 2.11}, "Bader_charges": {"M": 2.69, "X": -1.49}, "gap_at_Γ_eV": {"r²SCAN+rVV10": 4.64, "PBE0-D3(BJ)": 6.57}}, "before the top": {"distances_Å": {"M–X": 2.11, "M–Y": 2.91, "Y–H": 1.34, "X–H": 3.81}, "Bader_charges": {"M": 2.68, "X": -1.49, "Y": -0.45, "H": 0.43}, "Y's_neighbours_Å": "H 1.34, Hf 2.91", "gap_at_Γ_eV": {"r²SCAN+rVV10": 4.61, "PBE0-D3(BJ)": 6.47}}, "top": {"distances_Å": {"M–X": 2.14, "M–Y": 3.0, "Y–H": 1.28, "X–H": 1.96}, "Bader_charges": {"M": 2.68, "X": -1.5, "Y": -0.33, "H": 0.35}, "gap_at_Γ_eV": {"r²SCAN+rVV10": 4.59, "PBE0-D3(BJ)": 6.47}}, "products": {"distances_Å": {"M–X": 2.39, "M–Y": 2.6, "Y–H": 1.85, "X–H": 1.0}, "Bader_charges": {"M": 2.64, "X": -1.46, "Y": -0.66, "H": 0.64}, "Y's_neighbours_Å": "Hf 2.60, Hf 3.00, Hf 3.15", "other_bonds_changed": {"made": {"Hf–Cl(Y)": 1}}, "gap_at_Γ_eV": {"r²SCAN+rVV10": 4.42, "PBE0-D3(BJ)": 6.25}}, "atoms_about_M_at_the_top_Å": "Hf(M) 0.00 0.00 0.00; O -0.64 -0.43 1.89; O 0.08 2.06 0.11; O 1.08 -1.82 -0.09; O -1.31 -1.41 -0.90; O(X) 1.40 0.51 -1.55; O 1.94 0.68 0.91; O -2.81 0.67 -0.13; Cl(Y) -1.14 0.77 -2.66; H(H) 0.10 0.97 -2.94; Hf 2.13 2.40 -0.44; Si 2.88 0.07 -2.06; O 3.65 -1.03 -1.10; O 1.16 3.36 -2.03; O 3.69 1.41 -1.51; O 2.82 0.00 -3.69; O -3.36 2.38 -2.17; O 0.30 -0.52 -4.70; Si 1.76 -1.08 -4.30; O -1.15 3.43 -3.16; Si 0.39 3.73 -3.43; O 0.78 3.08 -4.84", "rates": {"25 °C": {"log10_prefactor_per_s": 13.3, "log10_rate_once_there_per_s": 10.2, "log10_rate_at_1_bar_per_s": -12.6, "its_range_over_the_methods": [-18.9, -12.6], "free_energy_of_reaction_eV": 1.35}, "400 °C": {"log10_prefactor_per_s": 13.4, "log10_rate_once_there_per_s": 12.0, "log10_rate_at_1_bar_per_s": -2.6, "its_range_over_the_methods": [-5.4, -2.6], "free_energy_of_reaction_eV": 1.97}, "900 °C": {"log10_prefactor_per_s": 13.5, "log10_rate_once_there_per_s": 12.7, "log10_rate_at_1_bar_per_s": 1.0, "its_range_over_the_methods": [-0.6, 1.0], "free_energy_of_reaction_eV": 2.77}}}}, {"cell": 2, "atoms_M_and_X": [7, 43], "chosen_for": "being typical", "outcome": "By the potential, the molecule splits at another bond first, so only these products are given, as DFT relaxed them from the potential's. M and X stay bonded in the products.", "over_the_free_gas_and_the_bare_film_eV": {"products": {"r²SCAN+rVV10": 0.42, "r²SCAN": 0.77, "rev-vdW-DF2": 0.61, "PBE0-D3(BJ)": 0.44}}, "r²SCAN+rVV10": {"zero-point_energies_to_add_eV": {"products": 0.16}, "bare_film": {"M's_neighbours_Å": "O 1.91, O 1.94, O 2.05, O 2.21, O 2.24, O 2.54", "X's_neighbours_Å": "Si 1.65, Hf 2.17, Hf 2.24", "angles_at_X_from_M_degrees": [104, 127], "distances_Å": {"M–X": 2.24}, "Bader_charges": {"M": 2.66, "X": -1.51}, "gap_at_Γ_eV": {"r²SCAN+rVV10": 4.76, "PBE0-D3(BJ)": 6.71}}, "products": {"distances_Å": {"M–X": 2.73, "M–Y": 2.55, "Y–H": 3.33, "X–H": 0.98}, "Bader_charges": {"M": 2.6, "X": -1.48, "Y": -0.65, "H": 0.69}, "Y's_neighbours_Å": "Hf 2.54, Hf 2.55", "other_bonds_changed": {"made": {"Hf–Cl(Y)": 1}}, "gap_at_Γ_eV": {"r²SCAN+rVV10": 4.75, "PBE0-D3(BJ)": 6.69}}, "atoms_about_M_in_the_products_Å": "Hf(M) 0.00 0.00 0.00; O -0.42 -1.79 -0.50; O -1.19 0.01 1.52; O 1.58 -0.22 1.31; O 0.10 0.77 -2.03; Cl(Y) -1.72 1.80 -0.53; O(X) 1.23 2.44 -0.08; O 1.75 -1.07 -2.08; H(H) 1.15 2.81 0.83; Hf -0.02 3.01 -1.99; Si 2.79 2.59 -0.77; O 3.75 1.38 -0.22; O 2.33 2.43 -2.29; O 3.28 2.25 2.31; O -4.56 1.55 -0.30; O -1.26 4.43 -1.45; Si -4.17 2.48 0.95; O 3.39 3.92 -0.17; O -3.41 3.86 0.71; O 2.25 4.63 2.69", "rates": {"25 °C": {"free_energy_of_reaction_eV": 1.03}, "400 °C": {"free_energy_of_reaction_eV": 1.62}, "900 °C": {"free_energy_of_reaction_eV": 2.38}}}}, {"cell": 2, "atoms_M_and_X": [17, 62], "chosen_for": "a low top", "no_result": "r²SCAN+rVV10 gave no result here. The products didn't come to rest."}, {"cell": 2, "atoms_M_and_X": [18, 26], "chosen_for": "being typical", "outcome": "The path has one saddle. With the rest of the film held, the reacting atoms have no unstable vibration at the top, so their softest stands in for it, and any rate is rougher. M and X stay bonded in the products.", "over_the_free_gas_and_the_bare_film_eV": {"before the top": {"r²SCAN+rVV10": -0.01, "r²SCAN": 0.32, "rev-vdW-DF2": 0.16, "PBE0-D3(BJ)": 0.0}, "top": {"r²SCAN+rVV10": 0.4, "r²SCAN": 0.75, "rev-vdW-DF2": 0.57, "PBE0-D3(BJ)": 0.47}, "products": {"r²SCAN+rVV10": 0.35, "r²SCAN": 0.7, "rev-vdW-DF2": 0.54, "PBE0-D3(BJ)": 0.39}}, "barrier_eV": {"r²SCAN+rVV10": 0.41, "r²SCAN": 0.43, "rev-vdW-DF2": 0.41, "PBE0-D3(BJ)": 0.47}, "r²SCAN+rVV10": {"zero-point_energies_to_add_eV": {"before the top": 0.07, "top": 0.04, "products": 0.12}, "bare_film": {"M's_neighbours_Å": "O 2.00, O 2.09, O 2.12, O 2.15, O 2.16, O 2.23, O 2.30", "X's_neighbours_Å": "Si 1.65, Hf 2.16, Hf 2.19", "angles_at_X_from_M_degrees": [91, 137], "distances_Å": {"M–X": 2.16}, "Bader_charges": {"M": 2.63, "X": -1.49}, "gap_at_Γ_eV": {"r²SCAN+rVV10": 4.76, "PBE0-D3(BJ)": 6.71}}, "before the top": {"distances_Å": {"M–X": 2.19, "M–Y": 4.21, "Y–H": 1.31, "X–H": 2.77}, "Bader_charges": {"M": 2.64, "X": -1.5, "Y": -0.43, "H": 0.4}, "Y's_neighbours_Å": "H 1.31", "gap_at_Γ_eV": {"r²SCAN+rVV10": 4.73, "PBE0-D3(BJ)": 6.67}}, "top": {"distances_Å": {"M–X": 2.36, "M–Y": 2.86, "Y–H": 1.48, "X–H": 1.24}, "Bader_charges": {"M": 2.63, "X": -1.45, "Y": -0.57, "H": 0.51}, "gap_at_Γ_eV": {"r²SCAN+rVV10": 4.8, "PBE0-D3(BJ)": 6.75}}, "products": {"distances_Å": {"M–X": 2.47, "M–Y": 2.64, "Y–H": 1.71, "X–H": 1.06}, "Bader_charges": {"M": 2.62, "X": -1.46, "Y": -0.64, "H": 0.61}, "Y's_neighbours_Å": "Hf 2.64", "gap_at_Γ_eV": {"r²SCAN+rVV10": 4.8, "PBE0-D3(BJ)": 6.7}}, "atoms_about_M_at_the_top_Å": "Hf(M) 0.00 0.00 0.00; O -1.99 0.30 0.10; O 1.63 1.17 0.63; O -0.77 -1.84 0.72; O -0.62 -1.24 -1.72; O 1.65 -1.45 -0.37; O 0.36 0.00 2.27; O(X) 1.23 0.81 -1.84; H(H) 0.78 1.88 -1.42; Cl(Y) -0.29 2.72 -0.85; Si 1.48 1.25 2.26; Hf 3.08 0.45 -0.69; Si 0.82 0.98 -3.48; O -0.73 0.49 -3.64; O 3.58 2.34 -0.84; O -2.98 3.40 -0.36; O 0.85 2.55 -3.81; O 1.90 0.14 -4.26; O 4.06 0.07 -2.38; O -1.11 5.17 0.50", "rates": {"25 °C": {"log10_prefactor_per_s": 12.7, "log10_rate_once_there_per_s": 5.7, "log10_rate_at_1_bar_per_s": -2.3, "its_range_over_the_methods": [-8.2, -2.3], "free_energy_of_reaction_eV": 0.91}, "400 °C": {"log10_prefactor_per_s": 12.3, "log10_rate_once_there_per_s": 9.2, "log10_rate_at_1_bar_per_s": 1.6, "its_range_over_the_methods": [-0.9, 1.6], "free_energy_of_reaction_eV": 1.5}, "900 °C": {"log10_prefactor_per_s": 12.2, "log10_rate_once_there_per_s": 10.4, "log10_rate_at_1_bar_per_s": 3.1, "its_range_over_the_methods": [1.6, 3.1], "free_energy_of_reaction_eV": 2.26}}}}, {"cell": 3, "atoms_M_and_X": [8, 40], "chosen_for": "low products", "outcome": "By the potential, the molecule splits at another bond first, so only these products are given, as DFT relaxed them from the potential's. M and X stay bonded in the products.", "over_the_free_gas_and_the_bare_film_eV": {"products": {"r²SCAN+rVV10": -1.46, "r²SCAN": -1.11, "rev-vdW-DF2": -1.14, "PBE0-D3(BJ)": -1.44}}, "r²SCAN+rVV10": {"zero-point_energies_to_add_eV": {"products": 0.13}, "bare_film": {"M's_neighbours_Å": "O 1.95, O 2.04, O 2.08, O 2.09, O 2.20, O 2.45", "X's_neighbours_Å": "Hf 1.95, Hf 1.97", "angles_at_X_from_M_degrees": [107], "distances_Å": {"M–X": 1.95}, "Bader_charges": {"M": 2.58, "X": -1.21}, "gap_at_Γ_eV": {"r²SCAN+rVV10": 4.79, "PBE0-D3(BJ)": 6.72}}, "products": {"distances_Å": {"M–X": 2.11, "M–Y": 2.54, "Y–H": 3.9, "X–H": 0.97}, "Bader_charges": {"M": 2.6, "X": -1.32, "Y": -0.67, "H": 0.67}, "Y's_neighbours_Å": "Hf 2.54, Hf 2.92, Hf 3.07", "other_bonds_changed": {"made": {"Hf–Cl(Y)": 1}}, "gap_at_Γ_eV": {"r²SCAN+rVV10": 4.61, "PBE0-D3(BJ)": 6.48}}, "atoms_about_M_in_the_products_Å": "Hf(M) 0.00 0.00 0.00; O -1.79 -0.01 0.95; O -0.79 -1.86 -0.56; O 0.83 -0.45 -1.87; O(X) -0.95 1.39 -1.26; O 0.56 0.33 2.16; O 1.25 -1.68 0.95; Cl(Y) 1.91 1.62 -0.40; H(H) -1.90 1.57 -1.21; Si 1.68 -0.85 2.29; Hf 0.40 1.37 -2.88; O 0.32 4.09 0.14; O -0.79 2.77 -3.83; O -4.43 0.77 -2.21", "rates": {"25 °C": {"free_energy_of_reaction_eV": -0.9}, "400 °C": {"free_energy_of_reaction_eV": -0.35}, "900 °C": {"free_energy_of_reaction_eV": 0.35}}}}, {"cell": 3, "atoms_M_and_X": [12, 39], "chosen_for": "a low top", "outcome": "The path has one saddle. The barrier counts from another minimum of the molecule's, which lies 0.09 eV under the path's start. M and X stay bonded in the products.", "over_the_free_gas_and_the_bare_film_eV": {"before the top": {"r²SCAN+rVV10": -0.53, "r²SCAN": -0.2, "rev-vdW-DF2": -0.42, "PBE0-D3(BJ)": -0.49}, "top": {"r²SCAN+rVV10": -0.32, "r²SCAN": 0.01, "rev-vdW-DF2": -0.16, "PBE0-D3(BJ)": -0.24}, "products": {"r²SCAN+rVV10": -0.83, "r²SCAN": -0.48, "rev-vdW-DF2": -0.71, "PBE0-D3(BJ)": -0.69}}, "barrier_eV": {"r²SCAN+rVV10": 0.21, "r²SCAN": 0.2, "rev-vdW-DF2": 0.27, "PBE0-D3(BJ)": 0.26}, "r²SCAN+rVV10": {"zero-point_energies_to_add_eV": {"before the top": 0.06, "top": 0.0, "products": 0.15}, "top's_imaginary_wavenumber_with_the_rest_of_the_film_held_per_cm": 337, "bare_film": {"M's_neighbours_Å": "O 1.92, O 1.93, O 1.94, O 1.99, O 2.68", "X's_neighbours_Å": "Si 1.61, Hf 1.99", "angles_at_X_from_M_degrees": [109], "distances_Å": {"M–X": 1.99}, "Bader_charges": {"M": 2.59, "X": -1.46}, "gap_at_Γ_eV": {"r²SCAN+rVV10": 4.79, "PBE0-D3(BJ)": 6.72}}, "before the top": {"distances_Å": {"M–X": 1.99, "M–Y": 3.47, "Y–H": 1.31, "X–H": 3.81}, "Bader_charges": {"M": 2.6, "X": -1.46, "Y": -0.41, "H": 0.39}, "Y's_neighbours_Å": "H 1.31", "gap_at_Γ_eV": {"r²SCAN+rVV10": 4.82, "PBE0-D3(BJ)": 6.75}}, "top": {"distances_Å": {"M–X": 2.09, "M–Y": 2.84, "Y–H": 1.47, "X–H": 1.32}, "Bader_charges": {"M": 2.6, "X": -1.45, "Y": -0.57, "H": 0.52}, "gap_at_Γ_eV": {"r²SCAN+rVV10": 4.68, "PBE0-D3(BJ)": 6.54}}, "products": {"distances_Å": {"M–X": 2.22, "M–Y": 2.46, "Y–H": 2.63, "X–H": 0.99}, "Bader_charges": {"M": 2.59, "X": -1.48, "Y": -0.69, "H": 0.7}, "Y's_neighbours_Å": "Hf 2.46", "other_bonds_changed": {"made": {"Hf–O": 1}, "parted": {"Hf–O": 3}}, "gap_at_Γ_eV": {"r²SCAN+rVV10": 4.44, "PBE0-D3(BJ)": 6.23}}, "atoms_about_M_at_the_top_Å": "Hf(M) 0.00 0.00 0.00; O 0.69 -0.65 1.67; O 0.91 -0.93 -1.42; O -1.69 -0.93 -0.16; O(X) -0.38 2.06 0.12; H(H) 0.93 2.25 0.20; O -1.86 0.88 1.87; Cl(Y) 2.28 1.69 0.18; Si -1.59 2.33 1.17; O -2.85 2.85 0.30; O -1.37 3.46 2.28; O 3.98 1.86 -2.28; O 1.16 4.74 0.89", "rates": {"25 °C": {"log10_prefactor_per_s": 13.4, "log10_rate_once_there_per_s": 9.8, "log10_rate_at_1_bar_per_s": 9.7, "its_range_over_the_methods": [5.3, 9.7], "free_energy_of_reaction_eV": -0.25}, "400 °C": {"log10_prefactor_per_s": 12.8, "log10_rate_once_there_per_s": 11.2, "log10_rate_at_1_bar_per_s": 7.7, "its_range_over_the_methods": [5.3, 7.7], "free_energy_of_reaction_eV": 0.32}, "900 °C": {"log10_prefactor_per_s": 12.6, "log10_rate_once_there_per_s": 11.7, "log10_rate_at_1_bar_per_s": 6.8, "its_range_over_the_methods": [5.4, 6.8], "free_energy_of_reaction_eV": 1.05}}}}, {"cell": 3, "atoms_M_and_X": [16, 32], "chosen_for": "a low top", "outcome": "Once put beside the bond, the molecule falls apart with no barrier. It was let go from a structure that the potential had relaxed with the molecule held together, which is no minimum, and which r²SCAN+rVV10 at 400 eV puts about 0.4 eV under the free gas. The products' lowest form is 0.08 eV under the path's own end. M and X stay bonded in the products.", "over_the_free_gas_and_the_bare_film_eV": {"products": {"r²SCAN+rVV10": -1.0, "r²SCAN": -0.65, "rev-vdW-DF2": -0.71, "PBE0-D3(BJ)": -0.97}}, "r²SCAN+rVV10": {"zero-point_energies_to_add_eV": {"products": 0.15}, "bare_film": {"M's_neighbours_Å": "O 1.96, O 1.98, O 2.00, O 2.07, O 2.33, O 2.52", "X's_neighbours_Å": "Si 1.64, Hf 2.00", "angles_at_X_from_M_degrees": [164], "distances_Å": {"M–X": 2.0}, "Bader_charges": {"M": 2.65, "X": -1.49}, "gap_at_Γ_eV": {"r²SCAN+rVV10": 4.79, "PBE0-D3(BJ)": 6.72}}, "products": {"distances_Å": {"M–X": 2.39, "M–Y": 2.72, "Y–H": 3.06, "X–H": 0.98}, "Bader_charges": {"M": 2.64, "X": -1.45, "Y": -0.7, "H": 0.64}, "Y's_neighbours_Å": "Hf 2.72, Hf 2.83, Hf 3.08", "other_bonds_changed": {"made": {"Hf–Cl(Y)": 1}}, "gap_at_Γ_eV": {"r²SCAN+rVV10": 4.71, "PBE0-D3(BJ)": 6.56}}, "atoms_about_M_in_the_products_Å": "Hf(M) 0.00 0.00 0.00; O -0.79 1.34 1.15; O 1.72 0.93 -0.22; O -1.78 -0.45 -0.85; O -0.42 1.36 -1.81; O(X) 1.32 -1.99 0.18; Cl(Y) -1.10 -1.72 1.80; H(H) 0.83 -2.61 -0.40; O 0.62 -1.18 -2.54; O -1.24 -2.84 -1.66; Si 2.35 -2.92 1.19; O 2.45 -2.18 2.59; O -2.43 -3.90 0.44; O 3.80 -2.87 0.37; O 0.64 -4.62 -1.12; O 2.82 -3.33 -2.03; O 1.87 -4.42 1.30; Hf -3.40 -3.31 2.22; Si 2.02 -4.75 -1.96", "rates": {"25 °C": {"free_energy_of_reaction_eV": -0.42}, "400 °C": {"free_energy_of_reaction_eV": 0.16}, "900 °C": {"free_energy_of_reaction_eV": 0.89}}}}], "run_times": ["r²SCAN+rVV10 relaxation of the film alone, in VASP, 3 runs (108 atoms): 361 to 947 s each on 16 vCPUs (AMD EPYC).", "a search for the reaction's paths with the learned potential PET-MAD and D3(BJ), 3 runs (110 atoms): 5,139 to 8,510 s each on 8 vCPUs (AMD EPYC, Intel Xeon).", "r²SCAN+rVV10 search for the saddle and its two sides, in VASP, with the learned potential PET-MAD choosing the steps, 5 runs (110 atoms): 865 to 3,452 s each on 16 vCPUs (AMD EPYC).", "r²SCAN+rVV10 relaxation of the products, in VASP, with the learned potential PET-MAD choosing the steps, 7 runs (110 atoms): 292 to 606 s each on 16 vCPUs (AMD EPYC, Intel Xeon).", "single points in r²SCAN+rVV10, then rev-vdW-DF2, then r²SCAN, then PBE0-D3(BJ), in VASP, 16 runs (2 to 110 atoms): 176 to 3,446 s each on 16 vCPUs (AMD EPYC, Intel Xeon).", "r²SCAN+rVV10 vibrations of the reacting atoms, by finite differences, in VASP, 18 runs (108 to 110 atoms): 922 to 2,365 s each on 16 vCPUs (AMD EPYC, Intel Xeon).", "r²SCAN+rVV10 single points with no spin, opposed spins and as a triplet, in VASP, 9 runs (110 atoms): 1,045 to 2,642 s each on 16 vCPUs (AMD EPYC, Intel Xeon).", "r²SCAN+rVV10 relaxation of the film once the gas is taken out, in VASP, with the learned potential PET-MAD choosing the steps, 6 runs (108 atoms): 348 to 601 s each on 16 vCPUs (AMD EPYC, Intel Xeon).", "r²SCAN+rVV10 relaxation and vibrations of the free gas, in VASP (2 atoms): 303 s on 16 vCPUs (Intel Xeon)."]}